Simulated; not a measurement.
{"formula": "TaFe4Pd", "space_group": "F-43m", "property": "magnetocrystalline anisotropy and orbital moments", "method": {"name": "r²SCAN with spin–orbit coupling, by second variation with a local stand-in for r²SCAN's exchange–correlation kernel in the spins' response", "program": "dft", "known_error": "We haven't tested its orbital moments against measurements."}, "notes": ["Orbital moments are means over a site's atoms, within atomic spheres, in second variation, and positive where parallel to the atom's spin.", "The finest k-mesh has 512 points, with 55 empty bands and a smearing of 0.1 eV.", "The remaining notes are on the crystal's structure and ground state.", "r²SCAN puts the magnetic metals Cr, Fe and Co too low in energy beside many of their compounds, so one that has been made can seem unstable, most of all where that element is among its competing phases.", "The magnetic orders were compared without spin–orbit coupling, which is strong on Ta, and can change which is lowest.", "r²SCAN can give a metal moments that are too large, or that the real one lacks, and can choose the wrong order."], "structure": {"cell": {"a": 6.8}, "sites": [["Ta", "4a", 0, 0, 0], ["Fe", "16e", 0.626, 0.626, 0.626], ["Pd", "4c", 0.25, 0.25, 0.25]], "relaxed_in": "r²SCAN", "starting_structure": "a calculated one from the Alexandria database"}, "values": {"anisotropy_constant_MJ_per_m3": null, "spin_magnetisation_T": 1.36, "orbital_moments_μB": {"spins along a": {"Ta": -0.055, "Fe": 0.055, "Pd": 0.036}}}, "ground_state": {"method": "r²SCAN", "program": "dft", "energy_above_hull_meV_per_atom": 57, "magnetic_order": "ferrimagnetic"}, "notes_on_the_results": {"notes": ["Spin–orbit coupling is added to the collinear state by second variation. In r²SCAN the spin moments within atomic spheres are Ta −0.69, Fe 2.58, Pd 0.22 μB.", "The crystal and its order are cubic, so to second order in the coupling no direction is favoured. The fourth-order constant that is left isn't calculated. In a metal it is usually some hundredths of a MJ/m³, but can be much more where an atom has a large orbital moment."]}, "run_times": {"this_property": ["r²SCAN single point with force-theorem magnetic anisotropy (6 atoms, 8×8×8 k-mesh, spin-polarised): 50 s on 4 vCPUs (AMD EPYC)."]}}